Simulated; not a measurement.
{"formula": "AuSn", "space_group": "P2_1/m", "property": "Bader charges", "method": {"name": "r²SCAN, with Bader's analysis of the density", "program": "our DFT code", "known_error": "In our tests on over 100 crystals, our DFT code's and VASP's mean charges of an element differed by 0.01 e in the median, and by about 0.3 e at most, in perchlorates, where our DFT code's match a calculation with all the electrons."}, "notes": ["A Bader charge is not an oxidation state: in a salt it's usually smaller, and in an alloy it also counts how the atoms share the space.", "Our own script averages the atoms' charges, and gives any maximum of the density on a bond between two like atoms of a non-metal or metalloid to those atoms.", "Electrons between the atoms, as in an electride, count as an atom's unless the density has a maximum there.", "The values leave out spin–orbit coupling."], "structure": {"cell": {"a": 4.292, "b": 3.77, "c": 5.617, "beta": 103.13}, "sites": [["Au", "2e", 0.1748, 0.25, 0.2002], ["Sn", "2e", 0.3073, 0.25, 0.7134]], "relaxed_in": "r²SCAN", "starting_structure": "a calculated one from the Alexandria database"}, "values": {"mean_charges_e": {"Au": -0.72, "Sn": 0.72}, "mean_basin_volumes_Å3": {"Au": 23.7, "Sn": 20.5}}, "ground_state": {"method": "r²SCAN", "program": "our DFT code", "energy_above_hull_meV_per_atom": 34, "magnetic_order": "none"}, "notes_on_the_results": {"notes": ["The remaining notes are on the crystal's structure and ground state.", "The crystal lies 34 meV per atom above another structure of this formula, a measured one (COD 1510301) in space group P6_3/mmc."]}, "run_times": {"this_property": ["Our DFT code, r²SCAN single point with Bader charges (4 atoms, 2,304 k-points): 8 s on 16 vCPUs (AMD EPYC)."]}}